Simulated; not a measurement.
{"formula": "Pd3S8", "space_group": "R-3", "property": "relaxed structure and formation energy", "method": {"name": "r²SCAN", "program": "dft", "known_error": "On compounds other than oxides and halides in our tests, it missed measured formation enthalpies by 0.06 eV per atom and volumes by 1.6% on average. Its competing phases and elements may have used any of our builds. Put on one zero, their energies agreed within 0.13 meV per atom in nine of ten, but about one magnetic run in fifty ended in another state."}, "notes": ["A learned potential took the relaxation's first steps, and DFT finished it. No distortion of lower symmetry was looked for, except any that an order of spins or orbitals brings, so the crystal may be unstable against one.", "The hull is built from a list of measured and predicted phases of these elements, in the same method. Most of those were relaxed by a learned potential and then loosely by DFT, which in a few left the potential's cell as it was.", "In our tests the cohesive energies of 22 transition metals missed by 0.4 eV per atom on average, and a compound carries its elements' errors in proportion.", "The states at the Fermi level are averaged over about 0.1 eV.", "A label such as S1 counts that element's sites, in the structure's order.", "Our list of phases has no other structure of this formula, so none was compared."], "values": {"formation_energy_eV_per_atom": -0.225, "energy_above_hull_meV_per_atom": 57, "cohesive_energy_eV_per_atom": 3.49, "band_gap_eV": 0.0, "states_at_fermi_level_per_eV_per_atom": 0.39, "unenhanced_sommerfeld_coefficient_mJ_per_K2_per_mol_of_atoms": 0.92, "density_g_per_cm3": 4.74, "volume_Å3_per_atom": 18.34, "magnetic_order": "none", "dimensions_of_bonding": 3, "is_polar": false, "nearest_neighbours_Å": {"S–S": 2.0, "Pd–S": 2.47}, "neighbours": {"Pd": "6 S (2 at 2.47, 2 at 2.48 and 2 at 2.51 Å) [PdS₆ octahedron, angles 86 to 94°]", "S1": "1 S at 2.00 Å and 3 Pd at 2.51 Å", "S2": "1 S at 2.02 Å and 2 Pd at 2.47 and 2.48 Å"}, "lowest_mixture_of_other_formulas": [{"formula": "PdS2", "space_group": "Pbca", "share_of_atoms": 0.818, "formation_energy_eV_per_atom": -0.344, "structure_is_from": "the Materials Project"}, {"formula": "S", "share_of_atoms": 0.182}], "energy_above_that_mixture_meV_per_atom": 57}, "structure": {"cell": {"a": 8.406, "c": 9.888}, "sites": [["Pd", "9d", 0.5, 0, 0.5], ["S", "6c", 0, 0, 0.101], ["S", "18f", 0.0361, 0.2705, 0.3681]], "relaxed_in": "r²SCAN", "before_relaxation": {"source": "a calculated one from the Alexandria database", "space_group": "R-3", "cell": {"a": 8.468, "c": 9.92}, "sites": [["Pd", "9d", 0.5, 0, 0.5], ["S", "6c", 0, 0, 0.1011], ["S", "18f", 0.0371, 0.2713, 0.3683]]}}, "notes_on_the_results": {"notes": ["Through its 6 S, Pd shares corners with 8 Pd (Pd–S–Pd 112 to 114°).", "The formation energy is relative to fcc Pd (ferromagnetic in r²SCAN, unlike the real metal; the moments lower that metal by about 10 meV per Pd atom) and orthorhombic S₈.", "The relaxed crystal is itself among the listed phases, one from Alexandria.", "No lower state came from starting with parallel or opposed spins."]}, "run_times": {"relaxation_and_ground_state": ["The learned potential PET-MAD, first guess at the structure, which DFT may not use (11 atoms): 12 s on 4 vCPUs (AMD EPYC).", "r²SCAN single point, 3 runs (11 atoms): from 8 s (6×6×6 k-mesh, light settings) to 11 s (54 k-points, spin-polarised) on 4 vCPUs (AMD EPYC), summing to 28 s.", "r²SCAN single point, 8 runs: from 6 s (11 atoms, 196 k-points, spin-polarised, light settings) to 27 s (22 atoms, 108 k-points, spin-polarised, light settings) on 16 vCPUs, summing to 98 s.", "r²SCAN relaxation (11 atoms, 196 k-points, 5 steps): 6 s on 16 vCPUs (AMD EPYC).", "r²SCAN single point with band energies (11 atoms, 250 k-points, bands at 178 k-points): 9 s on 16 vCPUs (AMD EPYC).", "Together these used 33 vCPU-minutes."]}}